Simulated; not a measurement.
{"step": "SiClCH2CHCH2* → SiCH2CHCH2* + Cl*", "face": "PtSi(011)", "about": "Part of a network of reactions for the thermal atomic layer deposition of PtSi on itself. The slab was cut from the crystal at rev-vdW-DF2's lattice (a = 5.657, b = 3.626, c = 5.967 Å), and is 8.2 Å thick, with its lowest 50% of atoms held and Si outermost. In rev-vdW-DF2 it had the lowest surface energy of 37 endings of 9 low-index faces that aren't polar, each in its smallest cell, at chemical potentials midway between those of the film's equilibria with its two neighbouring solids. In rev-vdW-DF2's tests of this slab with Cl, CO and an adatom, a finer k-mesh than the energies' moved an energy of adsorption by up to 0.02 eV (1.4%), and more held layers by 0.11 eV (9.7%), where the percentages are of those energies' mean size.", "method": "Plane-wave PAW DFT in our DFT code. rev-vdW-DF2 made the structures and vibrations, from starts that learned potentials proposed, and r²SCAN+rVV10, optB88-vdW and RPBE are single points on those structures. optB88-vdW is close kin to rev-vdW-DF2, so their agreement shows little, and RPBE has no dispersion, so it binds large fragments too weakly. A star marks what is adsorbed. Each fragment is alone in its cell on a clean face, where a film that grows is crowded and rough. Energies are electronic, with no zero-point energy unless they say so. The slab is Pt48Si48, with its lowest 48 atoms held, in a cell of 1.58 nm² by 25 Å, with a dipole correction. Its k-mesh is 2×2 shifted for structures and 2×2 shifted for energies, which are extrapolated from a Gaussian smearing of 0.2 eV. Each energy had a search for lower electronic states. rev-vdW-DF2's also tested for a magnet, and the other methods have spin only where it found one. Wavenumbers are with the slab held still, so by the reduced mass the stretch of a bond to one of its atoms is too low, by up to about half where that atom is much the lighter. Reactants and products are each at their lowest found, and apart, from runs that aren't among those timed here. Atoms count as bonded within 1.22 times the sum of their covalent radii plus 0.1 Å, and hollows of different stacking aren't told apart.", "search": "The learned potential PET-MAD began 18 scans and 40 guesses with the bonds half made, and refined the lowest, which it also tried at 24 other places. Another learned potential climbed from 32 copies of the lowest tops. A second search began from a low pose of SiClCH2CHCH2* that DFT had relaxed, and DFT also tried pulling that apart. DFT tried 2 of the lowest paths, and a lower one may exist. Moves between sites and conformers are taken to be faster than the step. One calculator jumped between all these structures, which is the likely cause of any warning on its trajectory's energy.", "known_errors": ["Against 15 barriers of small molecules on Ru, Rh, Ir and NiAl, derived from measurements (three are those of functionals that match molecular beams, one of them RPBE), the mean absolute error was 0.41 eV (46% of the mean size) in rev-vdW-DF2, 0.50 (55%) in r²SCAN+rVV10, 0.35 (39%) in optB88-vdW and 0.16 (18%) in RPBE. On average rev-vdW-DF2 put the 7 from the gas 0.56 eV (77%) too low, the 5 splittings on the surface 0.29 eV (31%) too low and the 3 recombinations 0.28 eV (22%) too high. In rev-vdW-DF2, 29 differences between them of over 0.2 eV (0.87 on average) were 58% off, and 86% had the right sign. So rev-vdW-DF2 missed our pass mark (0.2 eV and 25%, with differences under 50% off and 85% right in sign). RPBE met it. Trends between faces are barely tested. No measured case had a halogen, a precursor or a large ligand, or was on Mo or a silicide.", "A random 162 steps were searched again on PET-MAD alone, about three times as hard and from another seed. In rev-vdW-DF2 its top was over 0.1 eV lower (about 14% of a typical barrier) in 24, and that much higher in 11. Only 10 of the lower ones were converged saddles that lead to the products, and those were at most 0.5 eV lower.", "As a test of the program alone, VASP made r²SCAN+rVV10 single points on the same structures for 1099 steps of smaller fragments without spin. Its barriers differed from our DFT code's by a mean 0.004 eV (0.6% of their mean size), and by at most 0.03."], "outcome": "The top is a saddle that was converged on DFT's forces, with a negative curvature along its mode. DFT relaxations from its two sides gave the structures before and after it. Those could stop at 0.05 eV/Å, so either may be a shelf and no true minimum.", "top_above_the_reactants_eV": {"rev-vdW-DF2": 0.6, "r²SCAN+rVV10": 0.6, "optB88-vdW": 0.66, "RPBE": 0.65, "range": "0.06 eV, 10% of their mean size (0.06 eV without RPBE)"}, "reaction_energy_eV": {"rev-vdW-DF2": -0.2, "r²SCAN+rVV10": -0.25, "optB88-vdW": -0.11, "RPBE": -0.32, "range": "0.21 eV, 95% of their mean size (0.14 eV without RPBE)", "signs": "agree"}, "rates": {"about": "By transition-state theory, at kT/h over the highest in free energy of the top and the two sides, with no tunnelling, diffusion or count of equivalent paths. Where two fragments meet, a constant is per site, and is to be multiplied by both coverages. The adsorbate's atoms vibrate harmonically on a rigid slab, with imaginary modes and those under 50 cm⁻¹ raised to that, which understates the entropy of what is loosely bound.", "°C": [200, 300, 400], "forward": {"rev-vdW-DF2_zero_point_change_to_the_top_eV": -0.03, "rev-vdW-DF2_prefactor_over_the_top_at_300_°C_per_s": "3.2e+12", "log10_rate_constant_per_s": {"rev-vdW-DF2": [6.4, 7.5, 8.3], "r²SCAN+rVV10": [6.4, 7.5, 8.3], "optB88-vdW": [5.8, 7.0, 7.8], "RPBE": [5.9, 7.1, 7.9], "range": [0.6, 0.5, 0.5], "range_without_RPBE": [0.6, 0.5, 0.5]}}, "backward": {"rev-vdW-DF2_zero_point_change_to_the_top_eV": -0.01, "rev-vdW-DF2_prefactor_over_the_top_at_300_°C_per_s": "2.2e+12", "log10_rate_constant_per_s": {"rev-vdW-DF2": [4.0, 5.5, 6.5], "r²SCAN+rVV10": [3.5, 5.0, 6.1], "optB88-vdW": [4.3, 5.7, 6.7], "RPBE": [2.2, 4.0, 5.2], "range": [2.1, 1.7, 1.5], "range_without_RPBE": [0.8, 0.7, 0.6]}}}, "in_rev-vdW-DF2": {"apart": {"SiClCH2CHCH2*": "C to 1 Si (×2); Si to 1 Pt and 1 Si", "SiCH2CHCH2*": "C to 1 Si (×2); Si to 3 Pt and 2 Si", "Cl*": "Cl to 1 Si"}, "along_the_path": {"before": {"eV_against_the_top_on_the_structures_mesh": -0.08, "parting_Si9–Cl10_Å": 2.14, "bonded": "C to 1 Si (×2); Si to 1 Pt and 1 Si"}, "top": {"eV_against_the_top_on_the_structures_mesh": 0.0, "parting_Si9–Cl10_Å": 2.39, "bonded": "C to 1 Si (×2); Si to 1 Pt and 1 Si; Cl to 1 Si"}, "after": {"eV_against_the_top_on_the_structures_mesh": -0.81, "parting_Si9–Cl10_Å": 4.12, "bonded": "C to 1 Si (×2); Si to 2 Pt and 1 Si; Cl to 1 Si"}}, "at_the_top": {"bonds_to_the_slab_Å": {"C1–Si(s)": [1.94], "C4–Si(s)": [1.98], "Si9–Pt(s)": [2.36], "Si9–Si(s)": [2.43], "Cl10–Si(s)": [2.41]}, "own_bonds_Å": {"C1–C4": 1.57, "C4–C6": 1.55, "C6–Si9": 1.94, "Si9–Cl10": 2.39}, "bader_charge_e": -0.95, "bader_charges_e": {"C1": -0.61, "C4": -0.54, "C6": -0.63, "Si9": 1.37, "Cl10": -0.66}, "work_function_eV": {"clean": 5.07, "with_it": 4.5}, "d_band_centre_of_the_bonded_atoms_when_clean_eV": -3.27, "largest_move_of_a_slab_atom_Å": 0.28, "wavenumbers_cm-1": "64i 98 101 144 188 228 244 280 305 417 477 562 614 668 702 833 970 1021 1091 1101 1173 1176 1245 1367 1382 2890 2908 2930 2955 2987", "structure_Å": "C1 0.00 0.00 1.76; H2 0.12 -0.89 2.40; H3 -0.77 0.64 2.22; C4 1.36 0.79 1.70; H5 1.29 1.59 2.46; C6 2.61 -0.03 2.11; H7 2.44 -0.50 3.09; H8 3.46 0.66 2.24; Si9 3.47 -1.40 1.02; Cl10 5.57 -1.15 2.12; Si(s) -0.63 -0.56 0.01; Si(s) 1.55 1.74 -0.03; Pt(s) 4.21 -1.23 -1.21; Si(s) 3.95 -3.59 0.08; Si(s) 6.44 -1.06 -0.13"}}, "run_times": ["a search for a fragment's poses with the learned potential PET-MAD (106 atoms): 808 s on 16 vCPUs (Intel Xeon).", "a search for a step's saddles with the learned potential PET-MAD, 2 runs (106 atoms): 1,314 to 1,592 s each on 16 vCPUs (AMD EPYC, Intel Xeon).", "rev-vdW-DF2 search for a saddle and its ends in our DFT code, with the learned potential PET-MAD choosing the steps, 3 runs (106 atoms): 673 to 8,262 s each on 16 vCPUs (AMD EPYC, Intel Xeon).", "rev-vdW-DF2 relaxation of a slab in our DFT code (96 atoms): 43 s on 16 vCPUs (AMD EPYC).", "rev-vdW-DF2 single point on a slab in our DFT code, with a search for lower electronic states, 3 runs (96 to 106 atoms): 25 to 1,073 s each on 16 vCPUs (AMD EPYC, Intel Xeon).", "r²SCAN+rVV10 single point on a slab in our DFT code, with a search for lower electronic states, 2 runs (96 to 106 atoms): 137 to 247 s each on 16 vCPUs (AMD EPYC).", "optB88-vdW single point on a slab in our DFT code, with a search for lower electronic states, 2 runs (96 to 106 atoms): 42 to 48 s each on 16 vCPUs (AMD EPYC).", "RPBE single point on a slab in our DFT code, with a search for lower electronic states, 2 runs (96 to 106 atoms): 25 to 44 s each on 16 vCPUs (AMD EPYC, Intel Xeon).", "searches for saddles and their ends with a learned potential, and not DFT (106 atoms): 8 s on one shared H100.", "rev-vdW-DF2 force constants of an adsorbate by finite differences in our DFT code, 2 runs (106 atoms): 609 to 1,320 s each on 16 vCPUs (AMD EPYC, Intel Xeon)."]}